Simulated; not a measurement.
{"fragment": "SiHCl2", "formula": "SiHCl2", "face": "HfSi(210)", "about": "Part of a network of reactions for the thermal atomic layer deposition of HfSi on itself. The slab was cut from the crystal at rev-vdW-DF2's lattice (a = 6.878, b = 3.778, c = 5.234 Å), and is 6.0 Å thick, with its lowest 42% of atoms held and Si outermost. In rev-vdW-DF2 it had the lowest surface energy of 39 endings of 9 low-index faces that aren't polar, each in its smallest cell, at chemical potentials midway between those of the film's equilibria with its two neighbouring solids. In rev-vdW-DF2's tests of this slab with Cl, CO and an adatom, a finer k-mesh than the energies' moved an energy of adsorption by up to 0.004 eV (0.2%), a wider cell (where the site was the same) by 0.009 eV (0.5%), and more held layers by 0.07 eV (4.1%), where the percentages are of those energies' mean size.", "method": "Plane-wave PAW DFT. rev-vdW-DF2 made the structures and vibrations, from starts that learned potentials proposed, and r²SCAN+rVV10, optB88-vdW and RPBE are single points on those structures. optB88-vdW is close kin to rev-vdW-DF2, so their agreement shows little, and RPBE has no dispersion, so it binds large fragments too weakly. A star marks what is adsorbed. Each fragment is alone in its cell on a clean face, where a film that grows is crowded and rough. Energies are electronic, with no zero-point energy unless they say so. The slab is Hf24Si24, with its lowest 20 atoms held, in a cell of 1.07 nm² by 22.5 Å, with a dipole correction. Its k-mesh is 2×2 shifted for structures and 3×3 for energies, which are extrapolated from a Gaussian smearing of 0.2 eV. Each energy had a search for lower electronic states. rev-vdW-DF2's also tested for a magnet, and the other methods have spin only where it found one. Free molecules and solids were relaxed in rev-vdW-DF2 too, in cells and meshes of their own, and each method has one cutoff for them and the slab. Atoms count as bonded within 1.22 times the sum of their covalent radii plus 0.1 Å, and hollows of different stacking aren't told apart. Wavenumbers are with the slab held still, so by the reduced mass the stretch of a bond to one of its atoms is too low, by up to about half where that atom is much the lighter.", "search": "The learned potential PET-MAD relaxed 112 starts, which were made by docking it at random sites. It then tried 64 changes to the lowest. Another learned potential relaxed 144 more starts. DFT relaxed 3 of the proposed structures.", "known_errors": ["Against 9 binding energies of H, O and small molecules on Ru, Rh and Ir, derived from measurements, the mean absolute error was 0.33 eV (29% of the mean size) in rev-vdW-DF2, 0.49 (43%) in r²SCAN+rVV10, 0.33 (29%) in optB88-vdW and 0.29 (25%) in RPBE. In rev-vdW-DF2, all of them were too strong. RPBE's error is mostly that of NH₃ and two alkanes, which it binds too weakly or not at all. In rev-vdW-DF2, 7 differences between them of over 0.2 eV (0.61 on average) were 25% off, and 100% had the right sign. So rev-vdW-DF2 missed our pass mark (0.2 eV and 25%, with differences under 50% off and 85% right in sign). Trends between faces are barely tested. No measured case had a halogen, a precursor or a large ligand, or was on Mo or a compound.", "A random 75 early fragments were searched again, about three times as hard and from another seed. In rev-vdW-DF2 that found a state over 0.1 eV lower (3% of a mean formation energy) in 6 of them, by at most 0.8 eV. The larger ones among them had had about 50 to 65 starts on PET-MAD, where later ones have 112."], "first_starts_that_became_something_else_on_PET-MAD": {"SiHCl* + Cl*": 17, "SiH* + 2 Cl*": 2}, "formation_energy_eV": {"reaction": "2 HCl(g) + SiH4(g) → SiHCl2* + 2.5 H2(g)", "rev-vdW-DF2": -3.28, "r²SCAN+rVV10": -3.3, "optB88-vdW": -3.34, "RPBE": -2.15, "range": "1.19 eV, 39% of their mean size (0.06 eV without RPBE)", "signs": "agree"}, "in_rev-vdW-DF2": {"bonded": "Cl to 1 Hf (×2); Si to 1 Hf", "bonds_to_the_slab_Å": {"Cl1–Hf(s)": [2.69], "Si2–Hf(s)": [2.62], "Cl4–Hf(s)": [2.62]}, "own_bonds_Å": {"Cl1–Si2": 2.28, "Si2–H3": 1.51, "Si2–Cl4": 2.31}, "bader_charge_e": -0.78, "bader_charges_e": {"Cl1": -0.71, "Si2": 1.26, "H3": -0.62, "Cl4": -0.71}, "work_function_eV": {"clean": 4.4, "with_it": 4.65}, "d_band_centre_of_the_bonded_atoms_when_clean_eV": 1.4, "largest_move_of_a_slab_atom_Å": 0.2, "wavenumbers_cm-1": "67 80 91 147 166 180 236 280 313 677 689 2064", "poses_and_their_eV_above_it_on_the_structures_mesh": [["Cl to 1 Hf (×2); Si to 1 Hf", 0.0], ["Si to 2 Hf; H to 1 Hf; Cl to 1 Hf", 0.29], ["Si to 2 Hf; H to 1 Hf; Cl to 1 Hf", 0.35]], "structure_Å": "Cl1 0.00 0.00 2.28; Si2 0.31 2.18 1.67; H3 0.90 2.61 2.99; Cl4 -1.79 2.94 2.23; Hf(s) 0.30 -0.80 -0.27; Hf(s) 0.93 2.44 -0.86; Hf(s) -2.05 3.77 -0.25"}, "run_times": ["a search for a fragment's poses with the learned potential PET-MAD (52 atoms): 383 s on 16 vCPUs (Intel Xeon).", "relaxations with a learned potential, and not DFT (52 atoms): 11 s on one shared H100.", "rev-vdW-DF2 relaxation of a slab, 4 runs (48 to 52 atoms): 68 to 123 s each on 16 vCPUs (AMD EPYC, Intel Xeon).", "rev-vdW-DF2 single point on a slab, with a search for lower electronic states, 3 runs (48 to 52 atoms): 25 to 299 s each on 16 vCPUs (Intel Xeon).", "r²SCAN+rVV10 single point on a slab, with a search for lower electronic states, 2 runs (48 to 52 atoms): 90 to 242 s each on 16 vCPUs (AMD EPYC, Intel Xeon).", "optB88-vdW single point on a slab, with a search for lower electronic states, 2 runs (48 to 52 atoms): 50 to 94 s each on 16 vCPUs (AMD EPYC, Intel Xeon).", "RPBE single point on a slab, with a search for lower electronic states, 2 runs (48 to 52 atoms): 24 to 49 s each on 16 vCPUs (AMD EPYC, Intel Xeon).", "rev-vdW-DF2 force constants of an adsorbate by finite differences in the DFT code (52 atoms): 250 s on 16 vCPUs (AMD EPYC)."]}